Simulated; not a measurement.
{"formula": "Nb5Ge3", "space_group": "I4/mcm", "property": "relaxed structure and ground state", "method": {"name": "r²SCANh", "program": "dft", "in_general": "The crystal is relaxed with density functional theory in a plane-wave PAW code, using r²SCANh, a hybrid of r²SCAN with a tenth of exact exchange, with spin. DFT starts from a learned potential's guess (PET-MAD or PET-OMat) where that lies near the starting structure, and from the starting structure too where the guess goes far. A few collinear magnetic orders are tried wherever a moment survives, and the relaxation keeps the starting symmetry unless such an order lowers it. All this is at 0 K, for perfectly ordered crystals, without zero-point energy, spin–orbit coupling, a Hubbard U or long-range dispersion forces. Here r²SCAN relaxes each crystal first and searches its magnetic orders. r²SCANh then relaxes it again on a coarser k-mesh, and its energy is corrected to the usual mesh by the change that r²SCAN shows between the two. That leaves an error of about 2 meV per atom in an insulator, and up to 20 in a metal. Where both functionals give a crystal no moments and a gap of over 0.15 eV, and r²SCAN shows that the coarser mesh displaces its structure, that is corrected in the same way."}, "notes": ["r²SCANh began from r²SCAN's result, and ran on a coarser k-mesh. Its energy is corrected to the usual mesh by the change that r²SCAN shows between the two, which in a metal leaves it uncertain by 5 to 20 meV per atom."], "structure": {"cell": {"a": 10.171, "c": 5.12}, "sites": [["Nb", "4b", 0, 0.5, 0.25], ["Nb", "16k", 0.0746, 0.2218, 0], ["Ge", "4a", 0, 0, 0.25], ["Ge", "8h", 0.1658, 0.6658, 0]], "relaxed_in": "r²SCANh", "starting_structure": "a calculated one from the Materials Project", "before_relaxation": {"space_group": "I4/mcm", "cell": {"a": 10.213, "c": 5.162}, "sites": [["Nb", "4b", 0, 0.5, 0.25], ["Nb", "16k", 0.0757, 0.2223, 0], ["Ge", "4a", 0, 0, 0.25], ["Ge", "8h", 0.1652, 0.6652, 0]]}}, "values": {"volume_Å3_per_atom": 16.55, "density_g_per_cm3": 8.56, "formation_energy_eV_per_atom": -0.592, "band_gap_eV": 0.0, "magnetic_order": "none"}, "notes_on_the_results": {"notes": ["Relaxed Nb₅Ge₃: space group I4/mcm, 16 atoms in the primitive cell, 16.55 Å³ per atom, 8.56 g/cm³", "Neighbours: Nb1 has 10 Nb (2 at 2.56 and 8 at 3.20 Å) and 4 Ge at 2.71 Å. Nb2 has 6 Ge (4 at 2.70 and 2 at 2.95 Å) and 9 Nb at 2.93 to 3.37 Å. Ge1 has 2 Ge at 2.56 Å and 8 Nb at 2.70 Å. Ge2 has 10 Nb (4 at 2.70, 2 at 2.71 and 4 at 2.95 Å).", "Formation energy: −0.592 eV per atom, from bcc Nb (space group Im-3m) and Ge (space group Fd-3m).", "Magnetism: no moments. No lower state with moments came from a search in r²SCAN, or from a start with high spins in r²SCANh.", "r²SCAN had relaxed the crystal to 16.66 Å³ per atom.", "Band gap (r²SCANh): none, so it is a metal."]}, "run_times": {"this_calculation": ["r²SCAN single point, 7 runs (16 atoms): from 5 s (45 k-points) to 44 s (160 k-points, spin-polarised, light settings) on 4 vCPUs (AMD EPYC), summing to 2.6 min.", "r²SCAN relaxation (16 atoms, 160 k-points, 5 steps): 7 s on 16 vCPUs (AMD EPYC).", "r²SCANh single point, 3 runs (16 atoms, 45 k-points): from 63 s to 5.2 min (spin-polarised) on 16 vCPUs (AMD EPYC), summing to 9.8 min.", "r²SCANh relaxation (16 atoms, 45 k-points, 5 steps): 3.7 min on 16 vCPUs (AMD EPYC).", "Together these used 3.8 vCPU-hours."]}}